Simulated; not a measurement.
{"formula": "HfFe2", "space_group": "P6_3/mmc", "property": "surface energy and work function", "of": {"face": "(1 0 -1 1)", "terminations": ["HfFe, with Fe at 0.36 Å beneath it as cut", "Hf, with 2 Fe at 0.56 Å beneath it as cut"]}, "method": {"name": "r²SCAN on a slab", "program": "dft", "known_error": "In our r²SCAN tests on four faces of Fe and Ni, work functions were 0.25 to 1.0 eV too low, and Fe's mean surface energy matched measurement; other magnets' are untested."}, "notes": ["The slab was started in the crystal's magnetic order, and no other was tried at the face.", "The surface stress is rough: in our test on one face of a metal, it went from 0.8 to 1.9 N/m with the mesh and the thickness.", "The moments are sizes, for each element's outermost atoms, however deep those lie. Each is within a sphere whose radius is about 0.4 of its atom's shortest bond, so a change in that bond at the face changes the value by that alone.", "The slab's two sides differ, so its energy and stress are their means, and any pair of numbers is in the order of the terminations.", "The slab is bare and stoichiometric. A learned potential (PET-OMat) chose its cut and starting positions, from which r²SCAN relaxed it, with its middle held. A reconstruction may have been missed, and no other thickness was tried.", "The values leave out spin–orbit coupling.", "The remaining notes are on the crystal's structure and ground state.", "r²SCAN puts the magnetic metals Cr, Fe and Co too low in energy beside many of their compounds, so one that has been made can seem unstable, most of all where that element is among its competing phases.", "r²SCAN can give a metal moments that are too large, or that the real one lacks, and can choose the wrong order."], "values": {"mean_surface_energy_J_per_m2": 2.68, "work_function_eV": [3.92, 3.86], "mean_tensile_surface_stress_averaged_over_directions_N_per_m": 1.6, "outer_atoms_move_out_from_slab_middle_A": [{"Hf": -0.14, "Fe": -0.1}, {"Hf": -0.17}], "moment_within_spheres_of_topmost_atoms_μB": [{"Hf": 0.49, "Fe": 2.75}, {"Hf": 0.6, "Fe": 2.75}], "their_moment_within_spheres_in_the_crystal_μB": [{"Hf": 0.59, "Fe": 2.47}, {"Hf": 0.59, "Fe": 2.47}]}, "structure": {"cell": {"a": 4.983, "c": 8.105}, "sites": [["Hf", "4f", "1/3", "2/3", 0.0614], ["Fe", "2a", 0, 0, 0], ["Fe", "6h", 0.8323, 0.6646, 0.25]], "relaxed_in": "r²SCAN", "starting_structure": "a calculated one from the Materials Project", "slab": {"atoms": 36, "thickness_A": 11.4, "surface_cell": {"a": 4.98, "b": 9.51, "gamma": 74.8}}}, "ground_state": {"method": "r²SCAN", "program": "dft", "energy_above_hull_meV_per_atom": 12, "magnetic_order": "ferrimagnetic"}, "notes_on_the_results": {"notes": ["The cut breaks 41.5 Hf–Fe (2.90 to 2.92 Å), 15.3 Fe–Fe (2.48 to 2.51 Å) and 6.6 Hf–Hf (3.04 to 3.06 Å) bonds per nm², for the two new faces together.", "Another cut of this face gives 2.68 J/m², as the mean of its two sides.", "Another cut of this face gives 2.66 J/m².", "The remaining notes are on the crystal's structure and ground state.", "The crystal lies 12 meV per atom above another structure of this formula, one from the Materials Project in space group Fd-3m."]}, "run_times": {"this_property": ["The learned potential PET-OMat, first guess at the structure, which DFT may not use (12 atoms): 10 s on 4 vCPUs (Intel Xeon).", "The learned potential PET-OMat, screening and relaxations of candidate slabs, 3 runs (at most 96 atoms): from 59 s (1 face) to 2.5 min (12 faces) on 16 vCPUs (AMD EPYC), summing to 4.8 min.", "r²SCAN relaxation in a fixed cell, 6 runs (spin-polarised, cell with vacuum): from 1.9 min (24 atoms, 64 k-points, 5 steps) to 21 min (72 atoms, 16 k-points, 5 steps) on 16 vCPUs, summing to 56 min.", "r²SCAN single point, 12 runs (spin-polarised): from 35 s (12 atoms, 968 k-points) to 22 min (72 atoms, 36 k-points, cell with vacuum) on 16 vCPUs, summing to 70 min.", "Together these used 35 vCPU-hours.", "These runs were for 6 cuts of its faces together."]}}